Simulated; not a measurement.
{"material": "Pt(111) on ZnTiO₃(0001) (ilmenite structure)", "family": "metal films on oxides and halides", "design": {"metal": "Pt(111)", "substrate": "ZnTiO3(0001)"}, "interface": "Pt(111) on ZnTiO₃(0001) (ilmenite structure)", "metal_structure": "fcc", "model": "A clean film on a clean face, at 0 K. It is strained to a common cell with at least six of its atoms to a layer, and never to a smaller one or a multiple of that, even where the two lattices match, so it usually meets the face at many different sites. The work of adhesion is the work to part them, or twice the metal's surface energy if that is less. The contact angle follows from it by the Young–Dupré equation.", "method": "r²SCAN+rVV10 with PAW at 450 eV, in the DFT code. The learned potential PET-MAD searched for the face's reconstruction and the film's placing, and DFT relaxed the lowest that it found, with the ceramic's lower half held and the film's outer layers rigid. There is no dipole correction. Each material's crystal and surface energy, and an insulator's band edges, were calculated once beforehand, and aren't among this design's timed runs.", "check_against_measurements": {"summary": "The work of adhesion was compared with published wetting, mostly read at second hand (Harding 1970, Ogino 1973, Li 1992, Gladkikh 2015, and others). Nearly all is of liquid drops, whose works were divided by 0.78, the median ratio of the liquids' measured tensions to the calculated surface energies. On 46 pairs, changes were 0.73 J/m² off, against 0.84 for predicting none, but changes of substrate alone were no better than predicting none, and Fe, Co and Ni on silica came out about 1 J/m² too low. So the least change is supported only for a change of metal. A single contact angle, fitted to all pairs, does better, at 0.60. Pairs that reacted in the laboratory were left out, though some are allowed here, such as Ti on MgO. The angle was not scored, and the height and the barrier are unchecked. Three pairs that were found later, on Y₂O₃ and BaTiO₃, were missed by 0.4 to 0.6 J/m², and leave those figures nearly as they are. Only 16 of the listed crystals were compared, so the rest are unchecked, as are films of Sb, Bi and compounds.", "properties": {"work of adhesion": {"bar": "missed, with an error in a change of 0.73 J/m² where at most 0.45 was allowed, and 73% of signs right where 80% were needed", "least_change_taken_as_resolved": "0.8 J/m²"}}, "failed": {"a work of adhesion's change between two substrates": "an error in a change of 0.68 J/m², against a bar of 0.45 and 0.60 for predicting no change"}}, "warnings": ["There is no Hubbard U, and no spin unless the metal is a magnet, so electrons that pass to the oxide's cations are poorly described."], "work_of_adhesion_J_per_m2": 1.12, "work_to_part_J_per_m2": 1.12, "work_to_part_before_sides_relax_J_per_m2": 1.3, "work_to_part_by_PET_MAD_J_per_m2": 0.67, "given_back_as_sides_relax_J_per_m2": {"film": 0.02, "ceramic": 0.16}, "contact_angle_degrees": 118, "metal_surface_energy_J_per_m2": 2.1, "ceramic_surface_energy_mean_of_both_faces_J_per_m2": 0.95, "first_layer_above_highest_ceramic_atom_angstrom": 2.17, "first_layer_to_nearest_ceramic_atom": {"Pt–Zn": {"least_angstrom": 2.49, "mean_angstrom": 2.91, "film_atoms": 13, "film_atoms_near_the_least": 7, "near_means_within_angstrom": 0.35}, "Pt–O": {"least_angstrom": 2.71, "mean_angstrom": 2.97, "film_atoms": 13, "film_atoms_near_the_least": 8, "near_means_within_angstrom": 0.35}, "Pt–Ti": {"least_angstrom": 3.68, "mean_angstrom": 4.05, "film_atoms": 13, "film_atoms_near_the_least": 6, "near_means_within_angstrom": 0.35}}, "in_the_top_angstrom_of_a_cell_of_the_bare_face": "1 Zn and 3 O", "area_angstrom2": 88.7, "film_principal_strains": [0.0111, 0.011], "angle_as_laid_between_film_shortest_in_plane_bond_and_face_shortest_repeat_degrees": 13.9, "k_mesh": [3, 3, 1], "electron_barrier_with_HSE06_edges_eV": 3.0, "ceramic_HSE06_gap_on_its_mesh_eV": 4.86, "barrier_range_over_the_middle_atoms_eV": 0.14, "barrier_definition": "The bulk's HSE06 conduction edge, lined up on the electrostatic potential at the slab's middle atoms, less the slab's r²SCAN+rVV10 Fermi level. The range is the span of those atoms' line-ups. That span is between single sites of a thin, relaxed slab, and isn't the mean's error. In 173 test designs the innermost atoms alone moved the mean by at most about 0.25 eV.", "bulk_HSE06_and_r2SCAN_edges_seconds_on_16_CPUs": 42, "crystals": ["ZnTiO₃ is indexed in R-3, with a = 5.060 Å, c = 13.821 Å, as DFT relaxed it. It started from the Materials Project's entry mp-14142, which PET-MAD relaxed first."], "structure_relaxed_by_PET_MAD": {"cell_angstrom": [[10.119, 0.0, 0.0], [-5.06, 8.764, 0.0], [0.0, 0.0, 27.708]], "elements": ["Zn", "Zn", "Zn", "Zn", "O", "O", "O", "O", "O", "O", "O", "O", "O", "O", "O", "O", "Ti", "Ti", "Ti", "Ti", "Ti", "Ti", "Ti", "Ti", "O", "O", "O", "O", "O", "O", "O", "O", "O", "O", "O", "O", "Zn", "Zn", "Zn", "Zn", "Zn", "Zn", "Zn", "Zn", "O", "O", "O", "O", "O", "O", "O", "O", "O", "O", "O", "O", "Ti", "Ti", "Ti", "Ti", "Ti", "Ti", "Ti", "Ti", "O", "O", "O", "O", "O", "O", "O", "O", "O", "O", "O", "O", "Zn", "Zn", "Zn", "Zn", "Pt", "Pt", "Pt", "Pt", "Pt", "Pt", "Pt", "Pt", "Pt", "Pt", "Pt", "Pt", "Pt", "Pt", "Pt", "Pt", "Pt", "Pt", "Pt", "Pt", "Pt", "Pt", "Pt", "Pt", "Pt", "Pt", "Pt", "Pt", "Pt", "Pt", "Pt", "Pt", "Pt", "Pt", "Pt", "Pt", "Pt", "Pt", "Pt", "Pt", "Pt", "Pt", "Pt", "Pt", "Pt", "Pt", "Pt", "Pt", "Pt", "Pt", "Pt", "Pt"], "positions_angstrom": [[0.001, 0.003, 5.5], [-2.529, 4.385, 5.5], [5.06, 0.003, 5.5], [2.53, 4.385, 5.5], [0.886, 1.63, 5.746], [-1.644, 6.012, 5.746], [5.946, 1.63, 5.746], [3.416, 6.012, 5.746], [0.681, 4.337, 5.747], [-1.849, 8.719, 5.747], [5.741, 4.337, 5.747], [3.211, 8.719, 5.747], [-1.561, 2.807, 5.749], [-4.091, 7.189, 5.749], [3.498, 2.807, 5.749], [0.969, 7.189, 5.749], [2.531, 1.464, 6.578], [0.001, 5.846, 6.578], [7.59, 1.464, 6.578], [5.06, 5.846, 6.578], [-0.0, 2.924, 7.065], [-2.53, 7.306, 7.065], [5.059, 2.924, 7.065], [2.53, 7.306, 7.065], [1.673, 2.784, 7.934], [-0.857, 7.166, 7.934], [6.732, 2.784, 7.934], [4.202, 7.166, 7.934], [4.108, 1.545, 7.933], [1.578, 5.926, 7.933], [9.168, 1.545, 7.933], [6.638, 5.926, 7.933], [1.817, 0.059, 7.935], [-0.713, 4.441, 7.935], [6.876, 0.059, 7.935], [4.347, 4.441, 7.935], [0.0, 0.0, 8.788], [-2.53, 4.382, 8.788], [5.06, 0.0, 8.788], [2.53, 4.382, 8.788], [2.528, 1.458, 9.559], [-0.001, 5.851, 9.561], [7.592, 1.461, 9.545], [5.063, 5.847, 9.559], [-1.678, 3.071, 10.383], [-4.184, 7.456, 10.37], [3.396, 3.067, 10.366], [0.87, 7.462, 10.359], [0.696, 1.408, 10.359], [-1.828, 5.79, 10.378], [5.781, 1.414, 10.395], [3.23, 5.784, 10.36], [0.951, 4.288, 10.362], [-1.555, 8.671, 10.37], [6.019, 4.293, 10.373], [3.492, 8.674, 10.374], [0.002, 2.918, 11.256], [-2.526, 7.316, 11.27], [5.05, 2.929, 11.266], [2.533, 7.3, 11.255], [5.069, 8.758, 11.721], [7.588, 4.397, 11.714], [-0.003, 8.758, 11.722], [2.523, 4.386, 11.708], [-0.892, 4.229, 12.573], [-3.383, 8.65, 12.539], [4.173, 4.249, 12.546], [1.651, 8.585, 12.57], [1.57, 3.022, 12.536], [-0.936, 7.387, 12.558], [6.607, 3.07, 12.592], [4.125, 7.392, 12.541], [-0.693, 1.502, 12.555], [-3.225, 5.906, 12.568], [4.359, 1.498, 12.563], [1.813, 5.881, 12.536], [2.528, 1.5, 13.203], [0.005, 5.816, 13.199], [7.565, 1.47, 13.012], [5.076, 5.83, 13.18], [13.293, 2.936, 15.447], [10.577, 2.242, 15.42], [7.866, 1.592, 15.524], [15.239, 0.932, 15.435], [11.358, 4.956, 15.448], [8.652, 4.279, 15.402], [16.034, 3.602, 15.407], [9.385, 7.006, 15.434], [6.669, 6.296, 15.398], [14.039, 5.621, 15.486], [12.505, 0.208, 15.457], [4.713, 8.312, 15.441], [12.118, 7.676, 15.424], [14.861, 2.499, 17.709], [12.13, 1.81, 17.717], [9.426, 1.13, 17.725], [16.782, 0.469, 17.722], [12.9, 4.504, 17.734], [10.186, 3.834, 17.705], [7.47, 3.184, 17.716], [10.956, 6.54, 17.708], [8.242, 5.858, 17.697], [5.521, 5.174, 17.706], [9.007, 8.56, 17.719], [6.286, 7.852, 17.71], [13.669, 7.209, 17.717], [16.414, 2.039, 19.941], [13.69, 1.365, 19.941], [10.965, 0.691, 19.941], [8.241, 0.017, 19.941], [14.468, 4.062, 19.941], [11.744, 3.388, 19.941], [9.019, 2.714, 19.941], [12.522, 6.084, 19.941], [9.798, 5.41, 19.941], [7.073, 4.736, 19.941], [10.576, 8.107, 19.941], [7.851, 7.432, 19.941], [5.127, 6.758, 19.941], [13.3, 2.938, 22.208], [10.576, 2.264, 22.208], [7.851, 1.59, 22.208], [15.246, 0.916, 22.208], [11.354, 4.961, 22.208], [8.63, 4.286, 22.208], [16.025, 3.612, 22.208], [9.408, 6.983, 22.208], [6.684, 6.309, 22.208], [14.079, 5.635, 22.208], [12.522, 0.242, 22.208], [4.738, 8.331, 22.208], [12.133, 7.657, 22.208]]}, "structure_relaxed_by_DFT": {"cell_angstrom": [[10.119, 0.0, 0.0], [-5.06, 8.764, 0.0], [0.0, 0.0, 27.708]], "elements": ["Zn", "Zn", "Zn", "Zn", "O", "O", "O", "O", "O", "O", "O", "O", "O", "O", "O", "O", "Ti", "Ti", "Ti", "Ti", "Ti", "Ti", "Ti", "Ti", "O", "O", "O", "O", "O", "O", "O", "O", "O", "O", "O", "O", "Zn", "Zn", "Zn", "Zn", "Zn", "Zn", "Zn", "Zn", "O", "O", "O", "O", "O", "O", "O", "O", "O", "O", "O", "O", "Ti", "Ti", "Ti", "Ti", "Ti", "Ti", "Ti", "Ti", "O", "O", "O", "O", "O", "O", "O", "O", "O", "O", "O", "O", "Zn", "Zn", "Zn", "Zn", "Pt", "Pt", "Pt", "Pt", "Pt", "Pt", "Pt", "Pt", "Pt", "Pt", "Pt", "Pt", "Pt", "Pt", "Pt", "Pt", "Pt", "Pt", "Pt", "Pt", "Pt", "Pt", "Pt", "Pt", "Pt", "Pt", "Pt", "Pt", "Pt", "Pt", "Pt", "Pt", "Pt", "Pt", "Pt", "Pt", "Pt", "Pt", "Pt", "Pt", "Pt", "Pt", "Pt", "Pt", "Pt", "Pt", "Pt", "Pt", "Pt", "Pt", "Pt", "Pt"], "positions_angstrom": [[0.001, 0.003, 5.5], [-2.529, 4.385, 5.5], [5.06, 0.003, 5.5], [2.53, 4.385, 5.5], [0.886, 1.63, 5.746], [-1.644, 6.012, 5.746], [5.946, 1.63, 5.746], [3.416, 6.012, 5.746], [0.681, 4.337, 5.747], [-1.849, 8.719, 5.747], [5.741, 4.337, 5.747], [3.211, 8.719, 5.747], [-1.561, 2.807, 5.749], [-4.091, 7.189, 5.749], [3.498, 2.807, 5.749], [0.969, 7.189, 5.749], [2.531, 1.464, 6.578], [0.001, 5.846, 6.578], [7.59, 1.464, 6.578], [5.06, 5.846, 6.578], [-0.0, 2.924, 7.065], [-2.53, 7.306, 7.065], [5.059, 2.924, 7.065], [2.53, 7.306, 7.065], [1.673, 2.784, 7.934], [-0.857, 7.166, 7.934], [6.732, 2.784, 7.934], [4.202, 7.166, 7.934], [4.108, 1.545, 7.933], [1.578, 5.926, 7.933], [9.168, 1.545, 7.933], [6.638, 5.926, 7.933], [1.817, 0.059, 7.935], [-0.713, 4.441, 7.935], [6.876, 0.059, 7.935], [4.347, 4.441, 7.935], [0.0, 0.0, 8.788], [-2.53, 4.382, 8.788], [5.06, 0.0, 8.788], [2.53, 4.382, 8.788], [2.531, 1.455, 9.509], [-0.005, 5.857, 9.515], [7.594, 1.466, 9.501], [5.07, 5.85, 9.51], [-1.689, 3.078, 10.397], [-4.178, 7.457, 10.369], [3.394, 3.06, 10.357], [0.876, 7.466, 10.356], [0.7, 1.419, 10.343], [-1.824, 5.79, 10.393], [5.794, 1.414, 10.397], [3.242, 5.788, 10.347], [0.944, 4.301, 10.358], [-1.544, 8.678, 10.372], [6.023, 4.301, 10.378], [3.5, 8.685, 10.363], [0.003, 2.918, 11.242], [-2.517, 7.328, 11.269], [5.05, 2.931, 11.252], [2.545, 7.303, 11.235], [5.082, 8.771, 11.688], [7.581, 4.41, 11.708], [0.015, 8.758, 11.704], [2.523, 4.388, 11.671], [-0.913, 4.225, 12.599], [-3.371, 8.666, 12.51], [4.172, 4.242, 12.507], [1.668, 8.587, 12.561], [1.563, 3.032, 12.506], [-0.925, 7.389, 12.546], [6.595, 3.082, 12.598], [4.129, 7.42, 12.526], [-0.68, 1.514, 12.523], [-3.226, 5.923, 12.58], [4.386, 1.496, 12.56], [1.833, 5.892, 12.502], [2.546, 1.521, 13.15], [0.03, 5.813, 13.138], [7.58, 1.482, 12.955], [5.048, 5.838, 13.115], [13.291, 2.944, 15.352], [10.563, 2.226, 15.306], [7.854, 1.575, 15.43], [15.223, 0.928, 15.308], [11.366, 4.945, 15.35], [8.655, 4.253, 15.262], [16.044, 3.581, 15.263], [9.38, 7.016, 15.31], [6.69, 6.274, 15.255], [14.038, 5.611, 15.395], [12.488, 0.198, 15.35], [4.706, 8.298, 15.322], [12.109, 7.673, 15.284], [14.866, 2.495, 17.58], [12.126, 1.798, 17.579], [9.425, 1.114, 17.598], [16.772, 0.455, 17.589], [12.892, 4.496, 17.616], [10.173, 3.819, 17.575], [7.465, 3.183, 17.581], [10.945, 6.532, 17.564], [8.237, 5.847, 17.553], [5.524, 5.17, 17.557], [9.008, 8.553, 17.589], [6.28, 7.839, 17.575], [13.658, 7.207, 17.589], [16.406, 2.032, 19.788], [13.681, 1.358, 19.788], [10.957, 0.684, 19.788], [8.232, 0.01, 19.788], [14.46, 4.054, 19.788], [11.735, 3.38, 19.788], [9.011, 2.706, 19.788], [12.514, 6.077, 19.788], [9.789, 5.403, 19.788], [7.065, 4.728, 19.788], [10.568, 8.099, 19.788], [7.843, 7.425, 19.788], [5.119, 6.751, 19.788], [13.292, 2.931, 22.055], [10.568, 2.257, 22.055], [7.843, 1.583, 22.055], [15.238, 0.908, 22.055], [11.346, 4.953, 22.055], [8.622, 4.279, 22.055], [16.016, 3.605, 22.055], [9.4, 6.976, 22.055], [6.676, 6.301, 22.055], [14.07, 5.627, 22.055], [12.514, 0.234, 22.055], [4.73, 8.324, 22.055], [12.124, 7.65, 22.055]]}, "notes_on_the_results": {"warnings": ["The ceramic's top, from which the height is taken, is at its highest Zn, and 0.37 Å above the bare face's. Of the atoms in its outer 1 Å, 4 of 4 Zn have risen by 0.17 to 0.37 Å. The rest have kept their heights within 0.1 Å."]}, "run_times": ["search of a film's placings with PET-MAD (132 atoms): 70 s on 16 vCPUs (AMD EPYC).", "r²SCAN+rVV10 relaxation of a slab, 5 runs (52 to 132 atoms): 63 to 563 s each on 16 vCPUs (AMD EPYC).", "r²SCAN+rVV10 levels of a slab (132 atoms): 240 s on 16 vCPUs (Intel Xeon)."]}